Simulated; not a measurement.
{"formula": "TiFeCo4", "space_group": "F-43m", "property": "relaxed structure and formation energy", "method": {"name": "r²SCAN", "program": "dft", "known_error": "On magnetic metals in our tests, it missed measured formation enthalpies by 0.08 eV per atom and volumes by 2% on average. Its competing phases and elements may have used any of our builds. Put on one zero, their energies agreed within 0.13 meV per atom in nine of ten, but about one magnetic run in fifty ended in another state."}, "notes": ["A learned potential took the relaxation's first steps, and DFT finished it. No distortion of lower symmetry was looked for, except any that an order of spins or orbitals brings, so the crystal may be unstable against one.", "The hull is built from a list of measured and predicted phases of these elements, in the same method. Most of those were relaxed by a learned potential and then loosely by DFT, which in a few left the potential's cell as it was.", "In our tests the cohesive energies of 22 transition metals missed by 0.4 eV per atom on average, and a compound carries its elements' errors in proportion.", "The states at the Fermi level are averaged over about 0.1 eV.", "The formation energy is relative to ω-Ti (lower in r²SCAN than its usual form), ferromagnetic bcc Fe and ferromagnetic fcc Co (lower in r²SCAN than its usual form).", "Our list of phases has no other structure of this formula, so none was compared.", "r²SCAN puts the magnetic metals Cr, Fe and Co too low in energy beside many of their compounds, so one that has been made can seem unstable, most of all where that element is among its competing phases. In our tests, the formation energies of CoSb, Co₂P, Zr₂Co, HfCo₂, FeGe, FeSi and Cr₃Si lay about 0.1 to 0.2 eV per atom above measured ones, but those of Pt's alloys with Cr or Fe (CrPt₃, FePt, FePt₃ and Fe₃Pt) lay about as far below.", "r²SCAN can give a metal moments that are too large, or that the real one lacks, and can choose the wrong order."], "values": {"formation_energy_eV_per_atom": -0.134, "energy_above_hull_meV_per_atom": 75, "cohesive_energy_eV_per_atom": 4.84, "band_gap_eV": 0.0, "states_at_fermi_level_per_eV_per_atom": 0.72, "unenhanced_sommerfeld_coefficient_mJ_per_K2_per_mol_of_atoms": 1.69, "density_g_per_cm3": 7.84, "volume_Å3_per_atom": 11.98, "magnetic_order": "ferrimagnetic", "kind_of_order_is_decided_in_this_method": true, "net_moment_μB_per_formula_unit": 8.54, "dimensions_of_bonding": 3, "is_polar": false, "nearest_neighbours_Å": {"Co–Co": 2.33, "Fe–Co": 2.74, "Ti–Co": 2.74}, "neighbours": {"Ti": "12 Co at 2.74 Å and 4 Fe at 2.86 Å", "Fe": "12 Co at 2.74 Å and 4 Ti at 2.86 Å", "Co": "6 Co (3 at 2.33 and 3 at 2.34 Å), 3 Fe at 2.74 Å and 3 Ti at 2.74 Å [icosahedron]"}, "lowest_mixture_of_other_formulas": [{"formula": "Fe3Co4", "space_group": "I4/mmm", "share_of_atoms": 0.389, "formation_energy_eV_per_atom": -0.189, "structure_is_from": "Alexandria"}, {"formula": "TiCo", "space_group": "Pm-3m", "share_of_atoms": 0.333, "formation_energy_eV_per_atom": -0.408, "structure_is_from": "the Materials Project"}, {"formula": "Co", "share_of_atoms": 0.278}], "energy_above_that_mixture_meV_per_atom": 75}, "structure": {"cell": {"a": 6.601}, "sites": [["Ti", "4a", 0, 0, 0], ["Fe", "4c", 0.25, 0.25, 0.25], ["Co", "16e", 0.6247, 0.6247, 0.6247]], "relaxed_in": "r²SCAN", "before_relaxation": {"source": "a calculated one from the Alexandria database", "space_group": "F-43m", "cell": {"a": 6.608}, "sites": [["Ti", "4a", 0, 0, 0], ["Fe", "4c", 0.25, 0.25, 0.25], ["Co", "16e", 0.6247, 0.6247, 0.6247]]}}, "run_times": {"relaxation_and_ground_state": ["The learned potential PET-OMat, first guess at the structure, which DFT may not use (6 atoms): 9 s on 4 vCPUs (Intel Xeon).", "r²SCAN single point, 2 runs (6 atoms, spin-polarised): 23 s (5×5×5 k-mesh) and 26 s (432 k-points, light settings) on 4 vCPUs (Intel Xeon).", "r²SCAN relaxation (6 atoms, 8×8×8 k-mesh, spin-polarised, 5 steps): 25 s on 4 vCPUs (Intel Xeon).", "r²SCAN relaxation, 3 runs (12 atoms, 256 k-points, spin-polarised): from 25 s (2 steps) to 33 s (7 steps) on 16 vCPUs (Intel Xeon), summing to 86 s.", "r²SCAN single point, 12 runs: from 8 s (6 atoms, 432 k-points, light settings) to 49 s (12 atoms, 216 k-points, spin-polarised, light settings) on 4 vCPUs (Intel Xeon), summing to 5.4 min.", "r²SCAN single point, 2 runs (12 atoms, spin-polarised): 17 s (216 k-points, light settings) and 26 s (722 k-points) on 16 vCPUs.", "r²SCAN single point with band energies (6 atoms, 11×11×11 k-mesh, bands at 108 k-points, spin-polarised): 44 s on 4 vCPUs (Intel Xeon).", "Together these used 65 vCPU-minutes."]}}